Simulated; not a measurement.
{"series": "Permittivity and gap: rutile TiO₂ with 1 Mg for Ti in 8 formula units, made neutral, in the lowest arrangement found, stress-free", "what_changes": "what makes it neutral", "about": "These values are gathered from the members' own records, and the series may have further members that aren't given here. A pair of members is compared in the methods that have both. The methods disagree on it if two put it in opposite orders, each by more than any stated margin, and it's otherwise too close to tell if one is within that margin. Signs are counted likewise. A percentage is null where the mean size is within the margin. Agreement between methods doesn't show that they're right.", "quantities": [{"quantity": "1000 over the mean static permittivity", "methods_and_checks": ["DFT in VASP at 0 K, in small ordered cells, from structures that the learned potential PET-MAD proposed. Each functional has its own relaxations. A ferroelectric cell's permittivity is that of one frozen domain. So a dopant or strain that makes it more polar can lower it here, and yet raise it at room temperature, by bringing the Curie point nearer. No such permittivity has a check against measurements. Of the checks against measurements that bear on such cells, r²SCAN+rVV10 passed 1 and missed 3, as the members' records say. It missed the check of changes with doping and alloying. A doped cell is one arrangement in one shape of cell, either of which can decide the sign of a change. Undoped rutile TiO₂ is much too soft here. Its permittivity in r²SCAN+rVV10 is about 270 along a and 440 along c, against a measured 90 and 167 at room temperature, and 115 and 251 at 4 K (Samara and Peercy). So it probably turns polar too readily with strain or dopants. In PBEsol even the stress-free crystal distorts, by its vibration at (½, ½, ¼), which the real one doesn't."], "members": [{"member": "1 O vacancy", "note": "By formal charges, its ions' shifts give a polarisation in µC/cm² of 14.5 in r²SCAN+rVV10, 16.1 in PBEsol and 15.5 in the LDA. Its own record lists a doubt.", "r²SCAN+rVV10": 12.7, "PBEsol": 9.6, "LDA": 14.2}, {"member": "1 W for Ti", "note": "By formal charges, its ions' shifts give a polarisation in µC/cm² of 10.9 in r²SCAN+rVV10, 12.5 in PBEsol and 10 in the LDA. Its own record lists a doubt.", "r²SCAN+rVV10": 11.1, "PBEsol": 10.2}, {"member": "1 interstitial Mg", "note": "By formal charges, its ions' shifts give a polarisation in µC/cm² of 18.5 in r²SCAN+rVV10, 9.9 in PBEsol and 17.1 in the LDA. The rutile cell ends in another form in PBEsol than in r²SCAN+rVV10 and the LDA, so their values are for different structures, in which some distances differ by about 1.0 Å or more, even at one volume. Its own record lists a doubt.", "r²SCAN+rVV10": 10.3, "PBEsol": 26.3, "LDA": 12.5}, {"member": "2 F for O", "note": "Its own record lists a doubt.", "r²SCAN+rVV10": 8.9, "PBEsol": 4.5, "LDA": 10.9}, {"member": "2 Sb for Ti", "note": "As the cell repeats, its added Sb and Mg atoms form an endless network of sites under 4.7 Å apart. By formal charges, its ions' shifts give a polarisation in µC/cm² of 4.9 in r²SCAN+rVV10, 5.3 in PBEsol and 5 in the LDA. In PBEsol a direction is too flat to resolve, so the value may be as low as 0. Its own record lists a doubt.", "r²SCAN+rVV10": 11.0, "PBEsol": 0.8, "LDA": 12.7}, {"member": "2 Ta for Ti", "note": "As the cell repeats, its added Ta and Mg atoms form an endless network of sites under 4.7 Å apart. By formal charges, its ions' shifts give a polarisation in µC/cm² of 5.9 in r²SCAN+rVV10, 9.2 in PBEsol and 3 in the LDA. Its own record lists a doubt.", "r²SCAN+rVV10": 7.4, "PBEsol": 6.7, "LDA": 4.2}, {"member": "2 interstitial H", "note": "By formal charges, its ions' shifts give a polarisation in µC/cm² of 13 in r²SCAN+rVV10, 14.2 in PBEsol and 10.1 in the LDA.", "r²SCAN+rVV10": 17.2, "PBEsol": 16.1, "LDA": 17.0}]}, {"quantity": "the permittivity between fields of ±1 MV/cm along the most polarisable axis", "methods_and_checks": ["DFT in VASP at 0 K, in small ordered cells, from structures that the learned potential PET-MAD proposed. Each functional has its own relaxations. Of the checks against measurements that bear on such cells, r²SCAN+rVV10 passed none and missed 1, as the members' records say. A doped cell is one arrangement in one shape of cell, either of which can decide the sign of a change."], "members": [{"member": "1 O vacancy", "note": "Its own record lists a doubt.", "r²SCAN+rVV10": 93.3, "PBEsol": 119.0, "LDA": 82.2}, {"member": "1 W for Ti", "note": "The field switches it in every functional. Its own record lists a doubt.", "r²SCAN+rVV10": 150.0, "PBEsol": 146.0, "LDA": 165.0}, {"member": "1 interstitial Mg", "note": "The rutile cell ends in another form in PBEsol than in r²SCAN+rVV10 and the LDA, so their values are for different structures, in which some distances differ by about 1.0 Å or more, even at one volume. Its own record lists a doubt.", "r²SCAN+rVV10": 119.0, "PBEsol": 54.0, "LDA": 101.0}, {"member": "2 F for O", "note": "Its own record lists a doubt.", "r²SCAN+rVV10": 97.7, "PBEsol": 122.0, "LDA": 85.9}, {"member": "2 Sb for Ti", "note": "As the cell repeats, its added Sb and Mg atoms form an endless network of sites under 4.7 Å apart. Its own record lists a doubt.", "r²SCAN+rVV10": 89.6, "PBEsol": 116.0, "LDA": 83.0}, {"member": "2 Ta for Ti", "note": "As the cell repeats, its added Ta and Mg atoms form an endless network of sites under 4.7 Å apart. Its own record lists a doubt.", "r²SCAN+rVV10": 136.0, "PBEsol": 175.0, "LDA": 130.0}, {"member": "2 interstitial H", "r²SCAN+rVV10": 88.8, "PBEsol": 101.0, "LDA": 84.1}], "agreement": {"margin": 4.4, "all methods": {"on_each_member's_sign": {"agree": 7, "disagree": 0}, "on_each_pair's_order": {"agree": 10, "disagree": 5, "too_close_to_tell": 6}}, "PBEsol against r²SCAN+rVV10": {"on_each_member's_sign": {"agree": 7, "disagree": 0}, "on_each_pair's_order": {"agree": 13, "disagree": 5, "too_close_to_tell": 3}, "mean_difference": 8.37, "mean_absolute_difference_as_percent_of_the_mean_size": 25.4, "mean_absolute_difference_in_changes_between_members_as_percent_of_their_mean_size": 127.9}, "LDA against r²SCAN+rVV10": {"on_each_member's_sign": {"agree": 7, "disagree": 0}, "on_each_pair's_order": {"agree": 15, "disagree": 0, "too_close_to_tell": 6}, "mean_difference": -6.17, "mean_absolute_difference_as_percent_of_the_mean_size": 9.5, "mean_absolute_difference_in_changes_between_members_as_percent_of_their_mean_size": 39.2}}}, {"quantity": "the gap, in eV", "methods_and_checks": ["DFT in VASP at 0 K, in small ordered cells, from structures that the learned potential PET-MAD proposed. Each functional has its own relaxations, but for the hybrids and any G₀W₀, which are on the r²SCAN+rVV10 structures. Of the checks against measurements that bear on such cells, HSE06 passed 1 and missed none, as the members' records say. A doped cell is one arrangement in one shape of cell, either of which can decide the sign of a change."], "members": [{"member": "1 O vacancy", "note": "Its own record lists a doubt.", "r²SCAN+rVV10": 2.58, "PBEsol": 2.21, "LDA": 2.19, "HSE06": 3.78, "dielectric-dependent hybrid": 3.65}, {"member": "1 W for Ti", "note": "Its own record lists a doubt.", "r²SCAN+rVV10": 2.33, "PBEsol": 1.97, "LDA": 1.89, "HSE06": 3.44, "dielectric-dependent hybrid": 3.27}, {"member": "1 interstitial Mg", "note": "The rutile cell ends in another form in PBEsol than in r²SCAN+rVV10 and the LDA, so their values are for different structures, in which some distances differ by about 1.0 Å or more, even at one volume. Its own record lists a doubt.", "r²SCAN+rVV10": 2.72, "PBEsol": 2.71, "LDA": 2.3, "HSE06": 3.93, "dielectric-dependent hybrid": 3.78}, {"member": "2 F for O", "note": "Its own record lists a doubt.", "r²SCAN+rVV10": 2.52, "PBEsol": 2.15, "LDA": 2.14, "HSE06": 3.74, "dielectric-dependent hybrid": 3.62}, {"member": "2 Sb for Ti", "note": "As the cell repeats, its added Sb and Mg atoms form an endless network of sites under 4.7 Å apart. Its own record lists a doubt.", "r²SCAN+rVV10": 2.41, "PBEsol": 1.94, "LDA": 1.95, "HSE06": 3.67, "dielectric-dependent hybrid": 3.63}, {"member": "2 Ta for Ti", "note": "As the cell repeats, its added Ta and Mg atoms form an endless network of sites under 4.7 Å apart. Its own record lists a doubt.", "r²SCAN+rVV10": 2.44, "PBEsol": 2.08, "LDA": 2.04, "HSE06": 3.63, "dielectric-dependent hybrid": 3.44}, {"member": "2 interstitial H", "r²SCAN+rVV10": 2.79, "PBEsol": 2.45, "LDA": 2.45, "HSE06": 3.98, "dielectric-dependent hybrid": 3.84}], "agreement": {"margin": 0.02, "all methods": {"on_each_member's_sign": {"agree": 7, "disagree": 0}, "on_each_pair's_order": {"agree": 16, "disagree": 3, "too_close_to_tell": 2}}, "PBEsol against r²SCAN+rVV10": {"on_each_member's_sign": {"agree": 7, "disagree": 0}, "on_each_pair's_order": {"agree": 19, "disagree": 2}, "mean_difference": -0.326, "mean_absolute_difference_as_percent_of_the_mean_size": 12.8, "mean_absolute_difference_in_changes_between_members_as_percent_of_their_mean_size": 67.8}, "LDA against r²SCAN+rVV10": {"on_each_member's_sign": {"agree": 7, "disagree": 0}, "on_each_pair's_order": {"agree": 21, "disagree": 0}, "mean_difference": -0.404, "mean_absolute_difference_as_percent_of_the_mean_size": 15.9, "mean_absolute_difference_in_changes_between_members_as_percent_of_their_mean_size": 23.8}, "HSE06 against r²SCAN+rVV10": {"on_each_member's_sign": {"agree": 7, "disagree": 0}, "on_each_pair's_order": {"agree": 20, "disagree": 1}, "mean_difference": 1.2, "mean_absolute_difference_as_percent_of_the_mean_size": 47.1, "mean_absolute_difference_in_changes_between_members_as_percent_of_their_mean_size": 24.8}, "dielectric-dependent hybrid against r²SCAN+rVV10": {"on_each_member's_sign": {"agree": 7, "disagree": 0}, "on_each_pair's_order": {"agree": 18, "disagree": 1, "too_close_to_tell": 2}, "mean_difference": 1.06, "mean_absolute_difference_as_percent_of_the_mean_size": 41.8, "mean_absolute_difference_in_changes_between_members_as_percent_of_their_mean_size": 49.5}}}]}